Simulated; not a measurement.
{"formula": "Y3Ag2Si4", "space_group": "C2/m", "property": "Bader charges", "method": {"name": "r²SCAN, with Bader's analysis of the density", "program": "our DFT code", "known_error": "In our tests on over 100 crystals, our DFT code's and VASP's mean charges of an element differed by 0.01 e in the median, and by about 0.3 e at most, in perchlorates, where our DFT code's match a calculation with all the electrons."}, "notes": ["A Bader charge is not an oxidation state: in a salt it's usually smaller, and in an alloy it also counts how the atoms share the space.", "Our own script averages the atoms' charges, and gives any maximum of the density on a bond between two like atoms of a non-metal or metalloid to those atoms.", "Electrons between the atoms, as in an electride, count as an atom's unless the density has a maximum there."], "structure": {"cell": {"a": 10.744, "b": 4.228, "c": 8.22, "beta": 103.51}, "sites": [["Y", "2a", 0, 0, 0], ["Y", "4i", 0.339, 0, 0.3264], ["Ag", "4i", 0.3838, 0, 0.7181], ["Si", "4i", 0.0577, 0, 0.3951], ["Si", "4i", 0.279, 0, 0.9508]], "relaxed_in": "r²SCAN", "starting_structure": "a calculated one from the Alexandria database"}, "values": {"mean_charges_e": {"Y": 1.71, "Ag": -0.95, "Si": -0.81}, "mean_basin_volumes_Å3": {"Y": 15.9, "Ag": 22.7, "Si": 22.1}}, "ground_state": {"method": "r²SCAN", "program": "our DFT code", "energy_above_hull_meV_per_atom": 4, "magnetic_order": "none"}, "run_times": {"this_property": ["Our DFT code, r²SCAN single point with Bader charges (9 atoms, 480 k-points): 10 s on 16 vCPUs (AMD EPYC)."]}}